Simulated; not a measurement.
{"formula": "NiAuSe2", "space_group": "R-3m", "property": "magnetocrystalline anisotropy and orbital moments", "method": {"name": "r²SCAN with spin–orbit coupling, in the projected form, by second variation, summed by tetrahedra", "program": "dft", "known_error": "On 20 ferromagnetic metals in our tests, given their measured structures and orders, it had the measured easy direction for 16 and the anisotropy constant within a factor of two for 10, but another order can reverse its sign. r²SCAN has no unique form for spins that can tilt. On 60 random magnets with small cells, in the DFT code but with smearing, older PAW data and coarser k-meshes, the spin–orbit part in its multicollinear form, which we trust less, differed from the projected form's by a median of 21%, and had the other sign for 6. In the projected form, second variation came within 10% of self-consistent runs for 56 of the 58 of those that had both."}, "notes": ["With so heavy an element, second variation can be a third off a self-consistent result.", "The anisotropy is for 0 K, and includes the dipolar energy. We haven't tested the orbital moments against measurements.", "The remaining notes are on the crystal's structure and ground state.", "Without a U, r²SCAN can turn an insulating sulfide or selenide with moments into a metal, as r²SCAN did GaV₄S₈ in our tests, though most such metals had no gap in HSE06 either.", "r²SCAN can give a metal moments that are too large, or that the real one lacks, and can choose the wrong order."], "caution": "The crystal's structure or ground state is in some doubt; see the notes after the results.", "structure": {"cell": {"a": 3.58, "c": 22.126}, "sites": [["Ni", "3a", 0, 0, 0], ["Au", "3b", 0, 0, 0.5], ["Se", "6c", 0, 0, 0.3906]], "relaxed_in": "r²SCAN", "starting_structure": "a calculated one from the Alexandria database"}, "values": {"anisotropy_constant_MJ_per_m3": 0.97, "anisotropy_energy_meV_per_magnetic_atom": 0.5, "easy_axis": "c", "direction_is_clear_of_the_k_point_error": true, "orbital_moments_μB": {"spins along c": {"Ni": 0.048}, "spins along a": {"Ni": 0.049}}}, "ground_state": {"method": "r²SCAN", "program": "dft", "energy_above_hull_meV_per_atom": 24, "magnetic_order": "antiferromagnetic"}, "notes_on_the_results": {"notes": ["In the calculated order, spins are parallel out to 7.16 Å, and opposed in all of the Ni–Ni pairs at 7.66 Å and in all at 8.45 Å. The real crystal's pattern can be another.", "Spin–orbit coupling is added to the collinear state by second variation. In r²SCAN the spin moments within atomic spheres are Ni ±0.84 μB.", "The easy axis is c. Spins at right angles to it, along a, cost 0.50 meV per magnetic atom more, so K = 0.97 MJ/m³.", "In meV per magnetic atom, the energy along a less that along c is made of +0.50 from spin–orbit coupling in second variation with smearing, +0.00 from removing the smearing and −0.01 from the dipolar fields between the atoms (without a sample's shape). Half the change in each element's spin–orbit energy is Ni −0.04, Au +0.19, Se +0.33. That splits what two elements cause together equally between them, and would add up to the first part if second order were exact.", "Orbital moments are means over a site's atoms, projected on orthogonalised (Löwdin) atomic orbitals, in second variation, and positive where parallel to the atom's spin.", "The dipolar part is summed over the spin density of the run without spin–orbit coupling. It leaves out each atom's field on itself, taking an atom to be all the points that lie nearest to it.", "In its projected form, r²SCAN sees the spin density only along the direction that is being tested, so a tilt of the spins away from that direction has no exchange field.", "The finest k-mesh has 6,912 points. The directions' energies are summed on it by tetrahedra, which have no smearing but converge more slowly with the k-mesh. The density, the spin and orbital moments and the elements' shares have a Gaussian smearing of 0.1 eV. The PAW data and the cutoff, of 528 eV, are the defaults of the DFT code.", "The remaining notes are on the crystal's structure and ground state.", "The Ni ions lie on a symmetry axis and, by a rough count from the net moment, may have their d level partly filled, and no run started from a Jahn–Teller distortion that alternates from ion to ion. So r²SCAN could have missed a gap that needs such a distortion, or an order of the orbitals or charges."]}, "run_times": {"this_property": ["r²SCAN single point (8 atoms, 256 k-points, spin-polarised): 18 s on 4 vCPUs (Intel Xeon).", "NumPy and SciPy, dipolar sum over the spin density: 4 s on 4 vCPUs (Intel Xeon).", "r²SCAN single point with force-theorem magnetic anisotropy, continued from the converged state, 3 runs (8 atoms, 256 k-points, spin-polarised): from 49 s to 5.0 min (6,912-point k-mesh for the non-self-consistent bands) on 4 vCPUs (Intel Xeon), summing to 7.9 min.", "Together these used 33 vCPU-minutes."]}}